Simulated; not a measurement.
{"formula": "MgPo(BO3)2", "space_group": "R-3", "property": "spin–orbit splittings at the band edges", "method": {"name": "r²SCAN with spin–orbit coupling", "program": "dft", "known_error": "In our tests on 11 semiconductors with no atom heavier than tellurium, r²SCAN's split-off energies were typically 5% under the measured ones (in Carrier and Wei, arXiv:cond-mat/0403409), while its gaps are usually too narrow, and its spin splittings have had only one test against measurement (Sakano et al., arXiv:1205.3005)."}, "notes": ["The bands, and so the gap, were made self-consistent with spin–orbit coupling, with no atom moved.", "The crystal has an inversion, which with time reversal keeps every level twofold, so no band's spins are split.", "Coordinates of k are in the reciprocal axes of the conventional cell.", "The remaining notes are on the crystal's structure and ground state.", "Nearly all the compounds of Po from which the hull is built are copies of like elements' compounds, so a missing competing phase is likelier than usual.", "Without spin–orbit coupling, the gap in r²SCAN of a compound of Pb, Bi or Po can be far wider than the real one, as it is in PbTe and Bi₂Te₃.", "With spin–orbit coupling a gap in r²SCAN is usually too narrow, so it needn't be nearer the real one than the gap without."], "structure": {"cell": {"a": 4.854, "c": 15.577}, "sites": [["Mg", "3a", 0, 0, 0], ["B", "6c", 0, 0, 0.2538], ["Po", "3b", 0, 0, 0.5], ["O", "18f", 0.0209, 0.2936, 0.7471]], "relaxed_in": "r²SCAN", "starting_structure": "a guess, made by putting other elements into another crystal's structure, with its cell estimated from like compounds, by learned potentials and a fit to DFT's volumes"}, "values": {"r²SCAN_gap_without_the_coupling_eV": 4.32, "r²SCAN_gap_with_the_coupling_eV": 3.06, "valence_top_at": "near k = (0.13, 0.22, 1.22)", "conduction_bottom_at": "zone-boundary point k = (0.5, 0, 0.5)", "valence_spin_splitting_meV": 0, "valence_spin_splitting_coefficient_α_eV_Å": 0, "conduction_spin_splitting_meV": 0, "conduction_spin_splitting_coefficient_α_eV_Å": 0}, "ground_state": {"method": "r²SCAN", "program": "dft", "energy_above_hull_meV_per_atom": 4, "magnetic_order": "none"}, "notes_on_the_results": {"notes": ["Without the coupling, the conduction edge at the zone-boundary point k = (0.5, 0, 0.5) has three levels within 1.30 eV. With it, the second pair of levels there lies 2.08 eV higher than the first, and the third 2.99 eV higher. The closest fit to one threefold level has a split-off energy of 2.36 eV. That doesn't count as a value, since levels so far apart may be unrelated, and fit by chance.", "Without the coupling, the valence edge isn't a threefold level that lies clear of the other bands, so it gets no split-off energy."]}, "run_times": {"this_property": ["r²SCAN+SOC single point with band energies (10 atoms, 98 k-points, with a search for the band edges over many further k-points): 40 s on 16 vCPUs (AMD EPYC)."]}}